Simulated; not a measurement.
{"formula": "Ba2SrTeO6", "space_group": "Fm-3m", "property": "spin–orbit splittings at the band edges", "method": {"name": "r²SCAN with spin–orbit coupling", "program": "dft", "known_error": "In our tests on 11 semiconductors with no atom heavier than tellurium, r²SCAN's split-off energies were typically 5% under the measured ones (in Carrier and Wei, arXiv:cond-mat/0403409), while its gaps are usually too narrow, and its spin splittings have had only one test against measurement (Sakano et al., arXiv:1205.3005)."}, "notes": ["The bands, and so the gap, were made self-consistent with spin–orbit coupling, with no atom moved.", "The crystal has an inversion, which with time reversal keeps every level twofold, so no band's spins are split.", "The remaining notes are on the crystal's structure and ground state.", "The gap in r²SCAN is typically 20 to 30% too narrow, by our tests."], "caution": "The crystal's structure or ground state is in some doubt; see the notes after the results.", "values": {"r²SCAN_gap_without_the_coupling_eV": 4.3, "r²SCAN_gap_with_the_coupling_eV": 4.3, "valence_top_at": "Γ", "conduction_bottom_at": "Γ", "valence_split_off_energy_eV": 0.018, "valence_spin_splitting_meV": 0, "valence_spin_splitting_coefficient_α_eV_Å": 0, "conduction_spin_splitting_meV": 0, "conduction_spin_splitting_coefficient_α_eV_Å": 0}, "structure": {"cell": {"a": 8.605}, "sites": [["Ba", "8c", 0.25, 0.25, 0.25], ["Sr", "4a", 0, 0, 0], ["Te", "4b", 0.5, 0.5, 0.5], ["O", "24e", 0.2761, 0, 0]], "relaxed_in": "r²SCAN", "starting_structure": "a calculated one from the Open Quantum Materials Database"}, "ground_state": {"method": "r²SCAN", "program": "dft", "energy_above_hull_meV_per_atom": 8, "magnetic_order": "none"}, "notes_on_the_results": {"notes": ["Without the coupling, the valence edge at Γ is a threefold level. With it, the edge there is fourfold, counting spins, and a twofold level lies 18 meV lower, which is the split-off energy.", "Without the coupling, the conduction edge isn't a threefold level that lies clear of the other bands, so it gets no split-off energy.", "The remaining notes are on the crystal's structure and ground state.", "The crystal lies 8 meV per atom above another structure of this formula, one from the Materials Project in space group R-3."]}, "run_times": {"this_property": ["r²SCAN+SOC single point with band energies (10 atoms, 4×4×4 k-mesh, with a search for the band edges over many further k-points): 6 s on 16 vCPUs (AMD EPYC)."]}}